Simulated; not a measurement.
{"formula": "La6MgGa2", "space_group": "Immm", "property": "orbital make-up of the electronic states", "method": {"name": "r²SCAN, with Löwdin's projections of the states", "program": "our DFT code", "known_error": "In our tests on 61 crystals, our DFT code and VASP agreed within 0.05 eV on a centre and 1 point on a share nine times in ten, but another choice of orbitals often changes a share by 10 to 60% of itself, and typically moves a centre by 0.1 eV, or by 0.3 for an early metal's d and 0.7 for a metal's p."}, "notes": ["Our DFT code projects the states on free atoms' orbitals, made orthogonal by Löwdin's method, and our own script averages over energy, so counts and shares are approximate.", "A shell's centre is the mean energy of the middle 80% of its filled states, over all its element's atoms, and its marks are the means around their 10% and 90% points. Its count includes its share of the bonds, so a formally empty shell has one too.", "Energies are from the Fermi level, and states are counted down to −12 eV, or −17 for La 5d, Ga 4s and Ga 4p. A shell may have gaps between its marks, so its centre is a mean and needn't be a level. Weight in a distant band can pull a mark far out, and the centre too.", "Densities of states are of both spins, and are converged to about 5%, except beside narrow peaks and in dips. Those at the Fermi level are averaged over about 0.1 eV, so beside a steep edge they take in its tail.", "The rest of the states lies in shells that aren't named, such as most elements' outer s, or in no orbital, as between the atoms. Most metals' empty p shells aren't projected on, so their neighbours' counts and shares take in part of that weight.", "The d shell of La is wide enough to take in part of the neighbours' states, so its weight in the filled states and at the Fermi level can be too high.", "The f shell of La is empty in the free atom, so its count is mixed in from other states, and its weight in the filled states and at the Fermi level depends much on the projection."], "caution": "The crystal's structure or ground state is in some doubt; see the notes after the results.", "structure": {"cell": {"a": 10.436, "b": 10.347, "c": 11.035}, "sites": [["La", "8l", 0, 0.3005, 0.3258], ["La", "8m", 0.2011, 0, 0.2449], ["La", "8n", 0.1728, 0.2762, 0], ["Mg", "2a", 0, 0, 0], ["Mg", "2c", 0.5, 0.5, 0], ["Ga", "4e", 0.3438, 0, 0], ["Ga", "4j", 0.5, 0, 0.3821]], "relaxed_in": "r²SCAN", "starting_structure": "a calculated one from the Alexandria database"}, "values": {"filled_shells": {"La 5d": {"electrons_per_atom": 2.2, "centre_eV": -0.99, "lower_mark_eV": -3.3, "upper_mark_eV": -0.2}, "La 4f": {"electrons_per_atom": 0.1, "centre_eV": -0.64, "lower_mark_eV": -2.3, "upper_mark_eV": -0.1}, "Ga 4s": {"electrons_per_atom": 1.2, "centre_eV": -5.76, "lower_mark_eV": -6.8, "upper_mark_eV": -3.9}, "Ga 4p": {"electrons_per_atom": 2.2, "centre_eV": -1.22, "lower_mark_eV": -3.0, "upper_mark_eV": -0.3}}, "states_at_the_fermi_level_per_eV_per_atom": 1.1, "mean_states_per_eV_per_atom_in_ranges_from_the_fermi_level": {"−1.5 to 0 eV": 1.13, "−0.3 to 0 eV": 1.32, "0 to 0.3 eV": 1.01, "0 to 1.5 eV": 1.33}, "shares_at_the_fermi_level_percent": {"La 5d": 65, "Ga 4p": 13, "La 4f": 6, "Ga 4s": 1, "the rest": 15}, "states_at_the_fermi_level_per_eV_per_atom_of_its_element": {"La 5d": 1.07, "La 4f": 0.1, "Ga 4s": 0.029, "Ga 4p": 0.64}}, "ground_state": {"method": "r²SCAN", "program": "our DFT code", "energy_above_hull_meV_per_atom": 47, "magnetic_order": "ferromagnetic", "kind_of_order_is_decided_in_this_method": false}, "notes_on_the_results": {"notes": ["Within 1.5 eV of the Fermi level the density of states, per eV and atom and averaged over about 0.1 eV, is highest (1.78) at the upper end of that range. Within 1.5 eV of the Fermi level it is lowest (0.72) at the lower end of that range.", "The remaining notes are on the crystal's structure and ground state.", "The magnetic order is undecided, since the lowest states are too close to rank with confidence. DFT often gives a metal weak moments that the real one lacks, so this one's may not be real."]}, "run_times": {"this_property": ["Our DFT code, r²SCAN single point with density of states, 2 runs (18 atoms, 9×9×9 k-mesh for the density of states, spin-polarised): 4.4 min (5×5×5 k-mesh) and 5.5 min (8×8×8 k-mesh) on 16 vCPUs (AMD EPYC)."]}}